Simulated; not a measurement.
{"formula": "Pu3SnH", "space_group": "Pm-3m", "property": "electric field gradients and quadrupole couplings", "method": {"name": "r²SCAN", "program": "dft", "known_error": "In our tests on 74 crystals, none a known magnet or with a U, 83 quadrupole couplings lay typically 10% from the measured ones, but small ones can be far off, and in four salts with nearly degenerate d orbitals Fe's Mössbauer splittings were mostly 1.6 to 3 times too large."}, "notes": ["The gradients are for atoms at rest. Vzz is the tensor's principal value of largest size, in 10²¹ V/m², and η its asymmetry.", "Nothing at Pu counts as a value, since the f shell may be partly filled, and this calculation can't be relied on for which of its orbitals are filled.", "Vzz at other sites: Sn 0 by symmetry, H 0 by symmetry.", "Spin–orbit coupling is left out, which can move the gradients at and beside Pu and Sn. In our tests it moved some heavy elements' by next to nothing, and Bi's in Bi₂Se₃ by over half.", "The gradients are those of the magnetic state, whose order, uneven filling of the orbitals or slight distortion can give a site a gradient or an asymmetry that the structure's symmetry forbids.", "Our tests had no ²H.", "The remaining notes are on the crystal's structure and ground state.", "A partly filled 5f shell has several states in r²SCAN, and a calculation can end in one that is up to 0.1 eV per atom above the lowest, with another gap and another ranking of the magnetic orders. In our tests, r²SCAN's volumes for metals with moments on plutonium ran from 6% too small to 10% too large.", "The ground state's moments on plutonium are the spins alone, without the orbital moments that spin–orbit coupling brings. The real moments on plutonium, and their order, may be quite different, and in many such metals they vanish.", "DFT can miss strong correlation in the 5f bands of plutonium, so the real states at the Fermi level may be quite different.", "r²SCAN can give a metal moments that are too large, or that the real one lacks, and can choose the wrong order."], "caution": "Some of these results are doubtful; see the notes after them.", "values": {"sites": null}, "structure": {"cell": {"a": 4.839}, "sites": [["Pu", "3c", 0, 0.5, 0.5], ["Sn", "1a", 0, 0, 0], ["H", "1b", 0.5, 0.5, 0.5]], "relaxed_in": "r²SCAN", "starting_structure": "a calculated one from the Alexandria database"}, "ground_state": {"method": "r²SCAN", "program": "dft", "energy_above_hull_meV_per_atom": 0, "magnetic_order": "ferromagnetic"}, "notes_on_the_results": {"notes": ["At Pu, Vzz = −1.92 along ⟨100⟩ (towards a neighbouring H) and η = 0.", "At another element's site that isn't called unsure, a coarser mesh of k-points may change the gradient by up to a quarter, or by 0.04 × 10²¹ V/m² where it is small.", "The remaining notes are on the crystal's structure and ground state.", "Spin–orbit coupling takes the ground state's density of states at the Fermi level from 2.41 to 1.05 per eV per atom. So large a change may come from a sharp peak, and is then unreliable."]}, "run_times": {"this_property": ["r²SCAN single point with electric field gradients, 2 runs (5 atoms, spin-polarised, 800 eV cutoff): 3.7 min (13×13×13 k-mesh) and 7.9 min (3,456 k-points) on 4 vCPUs (Intel Xeon)."]}}